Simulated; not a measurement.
{"formula": "Sr2Pd3Ga4Sn", "space_group": "P-4m2", "property": "orbital make-up of the electronic states", "method": {"name": "r²SCAN, with Löwdin's projections of the states", "program": "our DFT code", "known_error": "In our tests on 61 crystals, our DFT code and VASP agreed within 0.05 eV on a centre and 1 point on a share nine times in ten, but another choice of orbitals often changes a share by 10 to 60% of itself, and typically moves a centre by 0.1 eV, or by 0.3 for an early metal's d and 0.7 for a metal's p."}, "notes": ["Our DFT code projects the states on free atoms' orbitals, made orthogonal by Löwdin's method, and our own script averages over energy, so counts and shares are approximate.", "A shell's centre is the mean energy of the middle 80% of its filled states, over all its element's atoms, and its marks are the means around their 10% and 90% points. Its count includes its share of the bonds, so a formally empty shell has one too.", "Energies are from the Fermi level, and states are counted down to −12 eV, or −17 for Ga 4s, Ga 4p, Sn 5s and Sn 5p. A shell may have gaps between its marks, so its centre is a mean and needn't be a level. Weight in a distant band can pull a mark far out, and the centre too.", "Densities of states are of both spins, and are converged to about 5%, except beside narrow peaks and in dips. Those at the Fermi level are averaged over about 0.1 eV, so beside a steep edge they take in its tail.", "The rest of the states lies in shells that aren't named, such as most elements' outer s, or in no orbital, as between the atoms. Most metals' empty p shells aren't projected on, so their neighbours' counts and shares take in part of that weight.", "The empty d shell of Sr is projected on for the shares, and not for the counts.", "The d shell of Sr is wide enough to take in part of the neighbours' states, so its weight at the Fermi level can be too high.", "These states are calculated without spin–orbit coupling, which would split Sn 5p."], "values": {"filled_shells": {"Pd 4d": {"electrons_per_atom": 9.4, "centre_eV": -3.27, "lower_mark_eV": -4.6, "upper_mark_eV": -1.9}, "Ga 4s": {"electrons_per_atom": 1.3, "centre_eV": -6.31, "lower_mark_eV": -8.9, "upper_mark_eV": -1.5}, "Ga 4p": {"electrons_per_atom": 2.3, "centre_eV": -2.73, "lower_mark_eV": -6.5, "upper_mark_eV": -0.3}, "Sn 5s": {"electrons_per_atom": 1.3, "centre_eV": -7.83, "lower_mark_eV": -9.9, "upper_mark_eV": -2.6}, "Sn 5p": {"electrons_per_atom": 2.8, "centre_eV": -3.47, "lower_mark_eV": -7.2, "upper_mark_eV": -0.8}}, "states_at_the_fermi_level_per_eV_per_atom": 0.49, "mean_states_per_eV_per_atom_in_ranges_from_the_fermi_level": {"−1.5 to 0 eV": 0.44, "−0.3 to 0 eV": 0.5, "0 to 0.3 eV": 0.45, "0 to 1.5 eV": 0.37}, "shares_at_the_fermi_level_percent": {"Ga 4p": 48, "Sr 4d": 20, "Pd 4d": 16, "Sn 5p": 5, "Ga 4s": 5, "Sn 5s": 1, "the rest": 6}, "states_at_the_fermi_level_per_eV_per_atom_of_its_element": {"Sr 4d": 0.49, "Pd 4d": 0.25, "Ga 4s": 0.056, "Ga 4p": 0.58, "Sn 5s": 0.03, "Sn 5p": 0.25}}, "structure": {"cell": {"a": 4.371, "c": 10.913}, "sites": [["Sr", "2g", 0, 0.5, 0.2582], ["Pd", "1a", 0, 0, 0], ["Pd", "2g", 0, 0.5, 0.6203], ["Ga", "1c", 0.5, 0.5, 0.5], ["Ga", "1d", 0, 0, 0.5], ["Ga", "2g", 0, 0.5, 0.8517], ["Sn", "1b", 0.5, 0.5, 0]], "relaxed_in": "r²SCAN", "starting_structure": "a calculated one from the Alexandria database"}, "ground_state": {"method": "r²SCAN", "program": "our DFT code", "energy_above_hull_meV_per_atom": 45, "magnetic_order": "none"}, "notes_on_the_results": {"notes": ["Within 1.5 eV of the Fermi level the density of states, per eV and atom and averaged over about 0.1 eV, is highest (0.52) at −1.30 eV. Within 1.5 eV of the Fermi level it is lowest (0.30) at +0.95 eV."]}, "run_times": {"this_property": ["Our DFT code, r²SCAN single point with density of states, 2 runs (10 atoms, 256 k-points, 1,350-point k-mesh for the density of states): 32 to 39 s each on 16 vCPUs (AMD EPYC).", "Of these, the runs added for the analysis of the shells (methods run: r²SCAN) used 10 vCPU-minutes.", "Of these, the runs added for the analysis of the Fermi level (methods run: r²SCAN) used 8.5 vCPU-minutes.", "A calculation may also rest on runs that weren't added for it."]}}